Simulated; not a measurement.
{"material": "amorphous Mg₅₀Si₅₀ oxynitride with 12% N", "family": "silicate, aluminate and oxynitride glasses", "design": {"Al": 0, "Mg": 50, "Sr": 0, "La": 0, "Y": 0, "Sc": 0, "Ta": 0, "Ti": 0, "nitrogen": 12}, "nominal_atomic_percent": {"Mg": 20.7, "Si": 20.7, "O": 51.56, "N": 7.03}, "method": "A learned potential (a NEP fitted to r²SCAN) cooled 16 melts of about 399 atoms from 3936 K at 7 K/ps in LAMMPS. Anions were kept from pairing in the melts, and any percentage of N in the name is of the anions. The densities and neighbours are the potential's, at 300 K, over the 16 that stayed amorphous. The mean coordination counts the anions around a cation, which lie within 2.7 Å of Mg and 2.1 Å of Si, or 0.1 Å more for nitrogen. The neighbours are counted in the same way. The rest are means over small cells, which the potential quenched faster. r²SCAN in the DFT code relaxed the atoms without spin, in a cell whose volume the potential had set, and HSE06 was run on the result. A gap lies between a cell's highest filled and lowest empty levels at Γ, so tail and defect states count. The formation energy is from the elements' crystals and O₂ and N₂ molecules, with no correction. The quench is many orders of magnitude faster than any real melt's, and the glass has no hydrogen or pores, so a deposited film may be denser or lighter. This composition may crystallise, unmix or lose nitrogen when it is really melted.", "check_against_measurements": {"summary": "This method's density was compared with 56 measurements on bulk silicate, aluminate and oxynitride glasses, of which 23 were new after the potential's last refit. It was 4% low on average and 11% low at worst, in the only glass with Ta, and a change between two glasses was off by 3.7% (root mean square). Only one glass had Ti, and every one with nitrogen also had Mg, Sr, Sc, Y or La. The number density is the same quantity over the known mean mass, so it has the same errors. No deposited film was compared, and nor was any gap, formation energy or coordination number.", "properties": {"density": {"bar": "met", "least_change_taken_as_resolved": "8%"}, "number density": {"bar": "met", "least_change_taken_as_resolved": "8%"}}}, "density_g_per_cm3": {"mean": 2.718, "standard_error": 0.01}, "atoms_per_nm3": {"mean": 81.527, "standard_error": 0.291}, "mean_coordination": {"mean": 4.398, "standard_error": 0.012}, "formation_energy_ev_per_atom": {"mean": -2.681, "standard_error": 0.004}, "r2scan_gap_ev": {"mean": 3.667, "standard_error": 0.096}, "hse06_gap_ev": {"mean": 4.604, "standard_error": 0.099}, "each_glass_density_g_per_cm3": [2.766, 2.702, 2.712, 2.736, 2.688, 2.742, 2.718, 2.683, 2.738, 2.641, 2.702, 2.696, 2.693, 2.813, 2.736, 2.73], "neighbours": {"Mg": {"O": {"number": 4.378, "distance_angstrom": 2.088}, "N": {"number": 0.417, "distance_angstrom": 2.199}}, "Si": {"O": {"number": 3.234, "distance_angstrom": 1.642}, "N": {"number": 0.766, "distance_angstrom": 1.715}}}, "small_cells": {"asked": 6, "relaxed": 6, "with_hse06": 6, "whose_relaxation_ended_early": 0, "with_crystalline_order": 0}, "run_times": ["a learned potential's quench at 7 K/ps in LAMMPS, 4 melts to a run, 4 runs (401 atoms): 3,483 to 4,405 s each on 4 vCPUs (AMD EPYC, Intel Xeon).", "a learned potential's quench of 6 small cells in LAMMPS (82 atoms): 287 s on 4 vCPUs (AMD EPYC).", "r²SCAN relaxation, 6 runs (82 atoms): 17 to 128 s each on 16 vCPUs (AMD EPYC, Intel Xeon).", "r²SCAN single point, 6 runs (82 atoms): 5 to 15 s each on 16 vCPUs (AMD EPYC, Intel Xeon).", "HSE06 single point, 6 runs (82 atoms): 13 to 41 s each on 16 vCPUs (AMD EPYC, Intel Xeon)."]}